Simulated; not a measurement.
{"subject": "Diffusion of Ru's own atoms along the coincidence interface of Ru(0001) with Ti-terminated TiN(111)", "series": ["Solutes and the host's own atoms diffusing along the coincidence interface of Ru(0001) with Ti-terminated TiN(111), in which the moving element changes", "Diffusion of the host's own atoms along interfaces of Ru (hcp), in which the liner or cap changes"], "method": "Plane-wave PAW r²SCAN, at a cutoff of 510 eV, with no spin–orbit coupling, zero-point energy, tunnelling or entropy. The periodic cell has 187 sites and one defect, 10.8 Å from its images. Its size is fixed, as are the atoms at its second interface, 12.9 Å away through the Ru and 9.5 Å on the other side. The perfect crystal's cell has 96 sites, and meshes that are about as dense. A learned potential proposed the defect's forms and the hops between them, some of several atoms at once, from 4.5 Å into the Ru, where heights are negative, to 1.0 Å beyond the interface. An optimiser of ours then relaxed on r²SCAN's forces the forms that might be lowest, and the forms and saddles of the lowest routes, aiming at 0.03 eV/Å, on 4 k-points and with a Gaussian smearing of 0.25 eV. Those runs had no spin. For some lesser hop it found only a path that stays under the route's top, and no saddle. Hops in which atoms pass from site to site in a ring round the cell were left out. Each relaxed hop was traced from end to end, in steps that move no atom by more than about 1 Å, so a short one may have no points but its ends and its top. No frequencies were calculated. Each energy is a single point on 25 k-points, with a search for lower electronic states, extrapolated from a smearing of 0.15 eV. There the program solves a few k-points and interpolates to the rest, and the search's trials take a coarser mesh. The other methods are such single points on r²SCAN's deciding structures, on 25 k-points, scaled to their own volume of Ru: PBEsol (480 eV, lengths × 0.9954) and RPBE (480 eV, lengths × 1.0116). Lengths, charges and moments are r²SCAN's. A route is a chain of hops that carries the defect on without end, at least partly along the named direction, and its migration barrier is its highest point over that defect's lowest form. An activation energy adds the cost of forming that defect, with the host's atoms taken from or given to the perfect crystal.", "known_errors": "In random cases without a gap, a second search, twice as hard and on another potential, changed the easiest direction's value by 0.03 eV on average (2% of the mean value), and by over 0.1 eV in 4 of 32, and the other direction's by 0.02 eV on average (1% of the mean value), and by over 0.1 eV in 3 of 32. In tests, mostly of metals' grain boundaries, a new search in a cell of about twice the area changed the easiest direction's value by 0.15 eV on average (8% of the mean value), and by over 0.1 eV in 7 of 12, and the other direction's by 0.13 eV on average (6% of the mean value), and by over 0.1 eV in 3 of 11. One ordered boundary or interface at 0 K isn't a real one, which is more disordered and has many routes.", "lab_check": "This sort missed its lab check, of activation energies along wires' interfaces. Differences between liners or caps were off by 0.39 eV, or 128% of their measured size. Real liners and caps are often amorphous, and ours are crystals.", "clean_interface": {"method": "r²SCAN", "surface_cells_of_wire_and_partner": [16, 13], "angle_between_their_shortest_lattice_vectors_deg": 13.9, "wire_strain_percent": 0, "partner_principal_strains_percent": [0.3, 0.3], "wire_thickness_A": 12.9, "partner_thickness_A": 9.5, "wire_atoms_in_a_full_layer": 16, "wire_atoms_added_at_the_interface": 0, "wires_outer_layers": [{"atoms": 16, "spacing_from_the_partners_first_layer_A": 2.24}], "pairs_across_the_interface": {"Ru-N": {"shortest_A": 3.45}, "Ru-Ti": {"shortest_A": 2.41, "within_3.67_A": {"pairs_per_nm2": 53.3, "mean_A": 2.99}}}, "work_of_separation_J_m2": 5.19, "work_of_parting_one_layer_within_the_wire_J_m2": 4.95, "found_by": "learned potentials' searches over translations and the number of the wire's atoms, with the lowest forms relaxed in r²SCAN. The orientation and termination were chosen, and the interface was kept sharp."}, "in_the_perfect_crystal": [{"defect": "the Ru vacancy", "searched": {"PET-MAD": {"starts": 5, "forms": 1, "paths": 2}, "r²SCAN": {"forms": 1, "paths": 1}}, "forms": [{"form": "A", "emptiest_Ru_site_before_it_was_emptied": {"neighbours_A": {"Ru": [2.64, 2.64, 2.64, 2.64, 2.64, 2.64, 2.7, 2.7, 2.7, 2.7, 2.7, 2.7]}, "next_atom_beyond_those_A": 3.78, "Voronoi_volume_A3": 13.5}, "nearest_atom_to_that_site_now_A": 2.61, "over_the_lowest_form_eV": {"r²SCAN": 0.0}}], "formation_energy_eV": {"r²SCAN": 2.89, "PBEsol": 3.11, "RPBE": 2.72}, "main_hops": [{"hop": 1, "between_forms": ["A", "A"], "atoms_that_move_A": [["Ru", 2.68]], "Ru_at_the_top": {"neighbours_A": {"Ru": [2.39, 2.44, 2.44, 2.55, 2.8, 2.81, 2.81, 2.81]}, "next_atom_beyond_those_A": 3.48, "Voronoi_volume_A3": 16.7, "Bader_charge_e": 0.09}, "top_over_its_two_ends_eV": {"r²SCAN": [2.38, 2.38]}, "top_over_the_lowest_form_eV": {"r²SCAN": 2.38}}], "lowest_route_in_any_direction": {"hops_in_a_repeat": 1, "repeat_A": 2.7, "highest_hop": 1, "migration_barrier_eV": {"r²SCAN": 2.38, "PBEsol": 2.45, "RPBE": 2.19}}}, {"defect": "the Ru interstitial", "searched": {"PET-MAD": {"starts": 44, "forms": 4, "paths": 698}, "r²SCAN": {"forms": 3, "paths": 11, "further_tops_looked_at": 11}}, "forms": [{"form": "A", "Ru_atom_farthest_off_a_site": {"neighbours_A": {"Ru": [2.11, 2.21, 2.33, 2.38, 2.56, 2.64, 2.7, 2.8]}, "next_atom_beyond_those_A": 3.2, "Voronoi_volume_A3": 12.1, "from_the_nearest_Ru_site_A": 1.08, "Bader_charge_e": -0.03}, "host_atoms_well_off_their_sites": 2, "over_the_lowest_form_eV": {"r²SCAN": 0.0}}, {"form": "C", "Ru_atom_farthest_off_a_site": {"neighbours_A": {"Ru": [2.13, 2.13, 2.13]}, "next_atom_beyond_those_A": 2.67, "Voronoi_volume_A3": 11.5, "from_the_nearest_Ru_site_A": 1.56, "Bader_charge_e": 0.01}, "host_atoms_well_off_their_sites": 1, "over_the_lowest_form_eV": {"r²SCAN": 0.62}}], "formation_energy_eV": {"r²SCAN": 8.69, "PBEsol": 9.16, "RPBE": 8.12}, "main_hops": [{"hop": 1, "between_forms": ["A", "A"], "atoms_that_move_A": [["Ru", 0.69]], "Ru_at_the_top": {"neighbours_A": {"Ru": [2.11, 2.21, 2.33, 2.38, 2.56, 2.64, 2.7, 2.8]}, "next_atom_beyond_those_A": 3.2, "Voronoi_volume_A3": 12.1, "Bader_charge_e": -0.03}, "top": "Its higher end, as no barrier was found between the two.", "top_over_its_two_ends_eV": {"r²SCAN": [0.0, 0.0]}, "top_over_the_lowest_form_eV": {"r²SCAN": 0.0}}], "lowest_route_in_any_direction": {"hops_in_a_repeat": 6, "repeat_A": 12.79, "highest_hop": 1, "migration_barrier_eV": {"r²SCAN": 0.0, "PBEsol": 0.0, "RPBE": 0.0}}}], "at_the_interface": [{"defect": "the Ru vacancy", "searched": {"PET-MAD": {"starts": 44, "forms": 12, "paths": 40}, "r²SCAN": {"forms": 8, "paths": 4}}, "forms": [{"form": "A", "emptiest_Ru_site_before_it_was_emptied": {"height_A": -1.21, "neighbours_A": {"Ti": [2.41], "Ru": [2.59, 2.59, 2.63, 2.67, 2.67, 2.68, 2.68, 2.69, 2.75]}, "next_atom_beyond_those_A": 3.48, "Voronoi_volume_A3": 14.1}, "nearest_atom_to_that_site_now_A": 2.17, "over_the_lowest_form_eV": {"r²SCAN": 0.0}}, {"form": "B", "emptiest_Ru_site_before_it_was_emptied": {"height_A": -3.3, "neighbours_A": {"Ru": [2.59, 2.6, 2.6, 2.62, 2.63, 2.67, 2.69, 2.69, 2.71, 2.72, 2.72, 2.73]}, "next_atom_beyond_those_A": 3.72, "Voronoi_volume_A3": 13.3}, "nearest_atom_to_that_site_now_A": 2.39, "over_the_lowest_form_eV": {"r²SCAN": 0.53}}, {"form": "C", "emptiest_Ru_site_before_it_was_emptied": {"height_A": -1.11, "neighbours_A": {"Ti": [2.45, 3.07, 3.12], "Ru": [2.62, 2.66, 2.67, 2.67, 2.69, 2.7, 2.72, 2.74, 2.79]}, "next_atom_beyond_those_A": 3.69, "Voronoi_volume_A3": 14.2}, "nearest_atom_to_that_site_now_A": 2.27, "over_the_lowest_form_eV": {"r²SCAN": 0.59}}, {"form": "D", "emptiest_Ru_site_before_it_was_emptied": {"height_A": -1.1, "neighbours_A": {"Ti": [2.55, 2.86], "Ru": [2.64, 2.65, 2.65, 2.66, 2.67, 2.68, 2.73, 2.73, 2.79]}, "next_atom_beyond_those_A": 3.27, "Voronoi_volume_A3": 14.3}, "nearest_atom_to_that_site_now_A": 2.42, "over_the_lowest_form_eV": {"r²SCAN": 0.68}}, {"form": "E", "emptiest_Ru_site_before_it_was_emptied": {"height_A": -1.11, "neighbours_A": {"Ti": [2.54, 2.89], "Ru": [2.63, 2.64, 2.64, 2.64, 2.66, 2.69, 2.73, 2.75, 2.8]}, "next_atom_beyond_those_A": 3.24, "Voronoi_volume_A3": 14.2}, "nearest_atom_to_that_site_now_A": 2.43, "over_the_lowest_form_eV": {"r²SCAN": 0.71}}, {"form": "F", "emptiest_Ru_site_before_it_was_emptied": {"height_A": -3.26, "neighbours_A": {"Ru": [2.59, 2.61, 2.62, 2.63, 2.64, 2.66, 2.69, 2.69, 2.7, 2.72, 2.72, 2.73]}, "next_atom_beyond_those_A": 3.71, "Voronoi_volume_A3": 13.4}, "nearest_atom_to_that_site_now_A": 2.26, "over_the_lowest_form_eV": {"r²SCAN": 0.74}}, {"form": "G", "emptiest_Ru_site_before_it_was_emptied": {"height_A": -3.24, "neighbours_A": {"Ru": [2.62, 2.62, 2.62, 2.64, 2.68, 2.69, 2.69, 2.7, 2.7, 2.7, 2.71, 2.72]}, "next_atom_beyond_those_A": 3.74, "Voronoi_volume_A3": 13.5}, "nearest_atom_to_that_site_now_A": 2.45, "over_the_lowest_form_eV": {"r²SCAN": 0.84}}, {"form": "H", "emptiest_Ru_site_before_it_was_emptied": {"height_A": -3.25, "neighbours_A": {"Ru": [2.62, 2.63, 2.63, 2.65, 2.65, 2.69, 2.7, 2.7, 2.7, 2.7, 2.7, 2.72]}, "next_atom_beyond_those_A": 3.68, "Voronoi_volume_A3": 13.5}, "nearest_atom_to_that_site_now_A": 2.57, "over_the_lowest_form_eV": {"r²SCAN": 0.84}}], "formation_energy_eV": {"r²SCAN": 1.67, "PBEsol": 1.83, "RPBE": 1.58}, "main_hops": [{"hop": 1, "between_forms": ["A", "A"], "atoms_that_move_A": [["Ru", 2.56]], "Ru_at_the_top": {"height_A": -0.94, "neighbours_A": {"Ti": [2.45, 2.48], "Ru": [2.47, 2.54, 2.56]}, "next_atom_beyond_those_A": 2.95, "Voronoi_volume_A3": 16.7, "Bader_charge_e": -0.65}, "top_over_its_two_ends_eV": {"r²SCAN": [1.12, 1.12]}, "top_over_the_lowest_form_eV": {"r²SCAN": 1.12}}, {"hop": 2, "between_forms": ["A", "D"], "atoms_that_move_A": [["Ru", 2.45]], "Ru_at_the_top": {"height_A": -0.94, "neighbours_A": {"Ti": [2.44, 2.64, 2.81], "Ru": [2.48, 2.55, 2.56, 2.97, 2.97]}, "next_atom_beyond_those_A": 3.39, "Voronoi_volume_A3": 16.7, "Bader_charge_e": -0.68}, "top_over_its_two_ends_eV": {"r²SCAN": [1.43, 0.75]}, "top_over_the_lowest_form_eV": {"r²SCAN": 1.43}}, {"hop": 3, "between_forms": ["A", "E"], "atoms_that_move_A": [["Ru", 2.79]], "Ru_at_the_top": {"height_A": -0.97, "neighbours_A": {"Ti": [2.36], "Ru": [2.45, 2.47, 2.52]}, "next_atom_beyond_those_A": 2.78, "Voronoi_volume_A3": 16.9, "Bader_charge_e": -0.59}, "top_over_its_two_ends_eV": {"r²SCAN": [2.01, 1.3]}, "top_over_the_lowest_form_eV": {"r²SCAN": 2.01}}, {"hop": 4, "between_forms": ["D", "E"], "atoms_that_move_A": [["Ru", 2.81]], "Ru_at_the_top": {"height_A": -0.9, "neighbours_A": {"Ti": [2.44, 2.6], "Ru": [2.48, 2.53, 2.56]}, "next_atom_beyond_those_A": 3.05, "Voronoi_volume_A3": 17.4, "Bader_charge_e": -0.66}, "top_over_its_two_ends_eV": {"r²SCAN": [1.58, 1.56]}, "top_over_the_lowest_form_eV": {"r²SCAN": 2.26}}], "lowest_route_along_[2-1-10]": {"hops_in_a_repeat": 4, "repeat_A": {"[2-1-10]": 5.41, "[01-10]": 9.37}, "highest_hop": 4, "migration_barrier_eV": {"r²SCAN": 2.26, "PBEsol": 2.38, "RPBE": 2.12}}, "lowest_route_along_[01-10]": {"hops_in_a_repeat": 4, "repeat_A": {"[2-1-10]": 5.41, "[01-10]": 9.37}, "highest_hop": 4, "migration_barrier_eV": {"r²SCAN": 2.26, "PBEsol": 2.38, "RPBE": 2.12}}}, {"defect": "the Ru interstitial", "searched": {"PET-MAD": {"starts": 180, "forms": 27, "paths": 452}, "r²SCAN": {"forms": 7, "paths": 3, "further_tops_looked_at": 4}}, "forms": [{"form": "A", "Ru_atom_farthest_off_a_site": {"height_A": 0.56, "neighbours_A": {"N": [1.99], "Ti": [2.18, 2.29, 2.39], "Ru": [2.46, 2.53, 2.56]}, "next_atom_beyond_those_A": 3.12, "Voronoi_volume_A3": 12.1, "from_the_nearest_Ru_site_A": 2.2, "Bader_charge_e": -0.51}, "host_atoms_well_off_their_sites": 2, "over_the_lowest_form_eV": {"r²SCAN": 0.0}}, {"form": "B", "Ru_atom_farthest_off_a_site": {"height_A": 0.57, "neighbours_A": {"N": [2.0], "Ti": [2.18, 2.25, 2.48], "Ru": [2.45, 2.51, 2.61]}, "next_atom_beyond_those_A": 2.92, "Voronoi_volume_A3": 11.8, "from_the_nearest_Ru_site_A": 2.14, "Bader_charge_e": -0.53}, "host_atoms_well_off_their_sites": 2, "over_the_lowest_form_eV": {"r²SCAN": 0.22}}, {"form": "C", "Ru_atom_farthest_off_a_site": {"height_A": -0.45, "neighbours_A": {"Ru": [2.24, 2.24, 2.27, 2.79], "Ti": [2.35, 2.57, 2.57]}, "next_atom_beyond_those_A": 2.86, "Voronoi_volume_A3": 12.8, "from_the_nearest_Ru_site_A": 1.61, "Bader_charge_e": -0.65}, "host_atoms_well_off_their_sites": 1, "over_the_lowest_form_eV": {"r²SCAN": 0.72}}, {"form": "D", "Ru_atom_farthest_off_a_site": {"height_A": 0.58, "neighbours_A": {"N": [2.0], "Ti": [2.14, 2.29, 2.47], "Ru": [2.44, 2.45]}, "next_atom_beyond_those_A": 2.72, "Voronoi_volume_A3": 11.6, "from_the_nearest_Ru_site_A": 2.09, "Bader_charge_e": -0.58}, "host_atoms_well_off_their_sites": 2, "over_the_lowest_form_eV": {"r²SCAN": 0.81}}, {"form": "E", "Ru_atom_farthest_off_a_site": {"height_A": -0.45, "neighbours_A": {"Ru": [2.22, 2.29, 2.3], "Ti": [2.36, 2.43]}, "next_atom_beyond_those_A": 2.71, "Voronoi_volume_A3": 12.6, "from_the_nearest_Ru_site_A": 1.27, "Bader_charge_e": -0.69}, "host_atoms_well_off_their_sites": 2, "over_the_lowest_form_eV": {"r²SCAN": 0.82}}, {"form": "F", "Ru_atom_farthest_off_a_site": {"height_A": -0.84, "neighbours_A": {"Ru": [2.2, 2.2, 2.2]}, "next_atom_beyond_those_A": 2.72, "Voronoi_volume_A3": 13.1, "from_the_nearest_Ru_site_A": 1.58, "Bader_charge_e": -0.45}, "host_atoms_well_off_their_sites": 1, "over_the_lowest_form_eV": {"r²SCAN": 1.47}}, {"form": "G", "Ru_atom_farthest_off_a_site": {"height_A": -0.47, "neighbours_A": {"Ru": [2.21, 2.28, 2.36, 2.76], "Ti": [2.26, 2.53]}, "next_atom_beyond_those_A": 2.86, "Voronoi_volume_A3": 12.5, "from_the_nearest_Ru_site_A": 1.15, "Bader_charge_e": -0.73}, "host_atoms_well_off_their_sites": 2, "over_the_lowest_form_eV": {"r²SCAN": 1.47}}], "formation_energy_eV": {"r²SCAN": 4.42, "PBEsol": 4.46, "RPBE": 4.14}, "main_hops": [{"hop": 1, "between_forms": ["A", "B"], "atoms_that_move_A": [["Ru", 2.67], ["Ti", 1.15]], "Ru_at_the_top": {"height_A": 0.8, "neighbours_A": {"N": [2.02, 2.39], "Ti": [2.13, 2.28, 2.48], "Ru": [2.48]}, "next_atom_beyond_those_A": 2.67, "Voronoi_volume_A3": 11.3, "Bader_charge_e": -0.29}, "top_over_its_two_ends_eV": {"r²SCAN": [1.06, 0.84]}, "top_over_the_lowest_form_eV": {"r²SCAN": 1.06}}, {"hop": 2, "between_forms": ["A", "B"], "atoms_that_move_A": [["Ru", 2.58], ["Ti", 1.47]], "Ru_at_the_top": {"height_A": 0.76, "neighbours_A": {"N": [2.04, 2.35], "Ti": [2.12, 2.3, 2.56], "Ru": [2.52, 2.6]}, "next_atom_beyond_those_A": 2.8, "Voronoi_volume_A3": 11.6, "Bader_charge_e": -0.3}, "top_over_its_two_ends_eV": {"r²SCAN": [1.19, 0.97]}, "top_over_the_lowest_form_eV": {"r²SCAN": 1.19}}, {"hop": 3, "between_forms": ["B", "E"], "atoms_that_move_A": [["Ru", 2.18], ["Ru", 2.08], ["Ru", 1.89], ["Ru", 0.99], ["Ti", 0.9]], "Ru_at_the_top": {"height_A": -1.29, "neighbours_A": {"Ru": [2.2, 2.26, 2.29, 2.44, 2.62, 2.78, 2.78]}, "next_atom_beyond_those_A": 2.83, "Voronoi_volume_A3": 13.0, "Bader_charge_e": -0.21}, "top_over_its_two_ends_eV": {"r²SCAN": [1.13, 0.54]}, "top_over_the_lowest_form_eV": {"r²SCAN": 1.35}}], "lowest_route_along_[2-1-10]": {"hops_in_a_repeat": 4, "repeat_A": {"[2-1-10]": 10.82, "[01-10]": 0.0}, "highest_hop": 3, "migration_barrier_eV": {"r²SCAN": 1.35, "PBEsol": 1.52, "RPBE": 1.18}}, "lowest_route_along_[01-10]": {"hops_in_a_repeat": 4, "repeat_A": {"[2-1-10]": 5.41, "[01-10]": 9.37}, "highest_hop": 3, "migration_barrier_eV": {"r²SCAN": 1.35, "PBEsol": 1.52, "RPBE": 1.18}}}], "result": {"in the perfect crystal": {"carried_in_r²SCAN_by": "the Ru vacancy", "activation_energy_eV": {"r²SCAN": 5.27, "PBEsol": 5.57, "RPBE": 4.91}}, "along [2-1-10]": {"carried_in_r²SCAN_by": "the Ru vacancy", "activation_energy_eV": {"r²SCAN": 3.94, "PBEsol": 4.21, "RPBE": 3.7}}, "along [01-10]": {"carried_in_r²SCAN_by": "the Ru vacancy", "activation_energy_eV": {"r²SCAN": 3.94, "PBEsol": 4.21, "RPBE": 3.7}}, "easiest_direction_less_the_perfect_crystal_eV": {"r²SCAN": -1.33, "PBEsol": -1.36, "RPBE": -1.2}, "agreement": "The methods agree on the sign. In r²SCAN, PBEsol and RPBE the activation energy is lower along the interface. They span 0.16 eV, or 12% of the largest.", "log10_rates": {"about": "The common logarithm of (kT/h) exp(−E/kT), per second, with that activation energy as E. The prefactor is assumed, and entropies and correlation are left out, so it may be off by a few powers of ten.", "at_100_C": {"easiest direction": {"r²SCAN": -40.3, "PBEsol": -44.0, "RPBE": -37.1, "spread": 6.9}, "perfect crystal": {"r²SCAN": -58.3, "PBEsol": -62.3, "RPBE": -53.4, "spread": 8.9}}, "at_400_C": {"easiest direction": {"r²SCAN": -16.4, "PBEsol": -18.4, "RPBE": -14.6, "spread": 3.8}, "perfect crystal": {"r²SCAN": -26.3, "PBEsol": -28.6, "RPBE": -23.6, "spread": 5.0}}}}, "structures": {"of": "the Ru vacancy, at the interface, relaxed in r²SCAN", "cell_A": [[10.8172, 0.0, 0.0], [-5.4086, 9.368, 0.0], [5.4086, -3.1227, 22.3658]], "interface_at_z_A": 11.18, "symbols": "N N N N N N N N N N N N N Ti Ti Ti Ti Ti Ti Ti Ti Ti Ti Ti Ti Ti Ru Ru Ru Ru Ru Ru Ru Ru Ru Ru Ru Ru Ru Ru Ru Ru Ti Ti Ti Ti Ti Ti Ti Ti Ti Ti Ti Ti Ti N N N N N N N N N N N N N Ti Ti Ti Ti Ti Ti Ti Ti Ti Ti Ti Ti Ti N N N N N N N N N N N N N Ti Ti Ti Ti Ti Ti Ti Ti Ti Ti Ti Ti Ti Ru Ru Ru Ru Ru Ru Ru Ru Ru Ru Ru Ru Ru Ru Ru Ru Ru Ru Ru Ru Ru Ru Ru Ru Ru Ru Ru Ru Ru Ru Ru Ru Ru Ru Ru Ru Ru Ru Ru Ru Ru Ru Ru Ru Ru Ru Ru Ru Ru Ru Ru Ru Ru Ru Ru Ru Ru Ru Ru Ru Ru Ru Ru Ru Ru Ru Ru Ru Ru Ru Ru Ru Ru Ru Ru Ru Ru Ru Ru", "lowest_form_A": [[9.99, 3.34, 18.35], [12.06, 1.21, 18.32], [2.09, 4.08, 18.36], [14.12, -0.96, 18.36], [4.12, 1.94, 18.35], [5.0, 4.84, 18.37], [0.02, 6.22, 18.4], [6.19, -0.24, 18.4], [7.04, 2.65, 18.37], [7.91, 5.51, 18.37], [8.33, -2.35, 18.4], [9.15, 0.51, 18.36], [11.24, -1.65, 18.35], [8.7, 2.21, 19.55], [10.82, 0.04, 19.5], [11.66, 2.86, 19.5], [12.87, -2.19, 19.55], [2.87, 0.72, 19.5], [3.78, 3.61, 19.55], [9.57, 5.0, 19.54], [4.91, -1.5, 19.53], [5.77, 1.47, 19.54], [6.65, 4.33, 19.54], [1.76, 5.74, 19.53], [7.88, -0.61, 19.53], [4.61, 6.52, 19.54], [1.18, 5.91, 21.86], [5.34, -1.08, 21.86], [3.97, 1.2, 21.75], [2.53, 3.52, 21.76], [3.86, 5.81, 21.76], [8.02, -1.2, 21.86], [6.76, 1.18, 21.76], [5.32, 3.51, 21.74], [6.6, 5.89, 21.74], [10.68, -1.15, 21.75], [9.41, 1.17, 21.76], [8.02, 3.59, 21.74], [9.32, 6.0, 21.76], [13.42, -1.06, 21.76], [12.06, 1.21, 21.77], [10.7, 3.58, 21.75], [7.52, 7.25, 12.27], [9.51, 5.09, 12.29], [5.01, -1.39, 12.34], [0.74, 2.98, 12.31], [1.65, 5.83, 12.32], [7.9, -0.72, 12.31], [2.94, 0.85, 12.28], [3.73, 3.68, 12.3], [4.6, 6.49, 12.26], [10.82, -0.0, 12.08], [5.82, 1.51, 12.29], [6.64, 4.36, 12.3], [8.66, 2.17, 12.29], [-1.65, 6.76, 13.48], [0.38, 4.62, 13.49], [1.24, 7.48, 13.5], [2.45, 2.48, 13.44], [3.32, 5.35, 13.48], [9.59, -1.16, 13.41], [4.57, 0.29, 13.47], [5.38, 3.18, 13.47], [6.26, 6.05, 13.45], [12.48, -0.42, 13.39], [7.45, 0.97, 13.48], [8.3, 3.86, 13.47], [10.37, 1.69, 13.4], [7.91, 5.56, 14.67], [9.96, 3.4, 14.67], [-0.0, 6.27, 14.68], [12.04, 1.23, 14.61], [2.07, 4.13, 14.67], [2.91, 7.01, 14.67], [3.32, -0.92, 14.65], [4.14, 1.96, 14.67], [4.98, 4.86, 14.68], [11.23, -1.63, 14.62], [6.22, -0.22, 14.68], [7.04, 2.66, 14.68], [9.15, 0.51, 14.63], [9.56, 5.06, 15.92], [11.64, 2.9, 15.89], [1.66, 5.8, 15.93], [2.89, 0.75, 15.89], [3.73, 3.64, 15.91], [4.58, 6.52, 15.91], [4.98, -1.42, 15.93], [5.8, 1.47, 15.92], [6.65, 4.35, 15.91], [12.89, -2.14, 15.9], [7.9, -0.69, 15.92], [8.72, 2.17, 15.9], [10.81, 0.02, 15.88], [8.31, 3.84, 17.15], [10.39, 1.69, 17.14], [0.41, 4.58, 17.17], [12.48, -0.46, 17.14], [2.48, 2.42, 17.15], [3.33, 5.31, 17.16], [9.15, 6.73, 17.16], [4.56, 0.25, 17.17], [5.38, 3.15, 17.16], [6.25, 6.03, 17.15], [6.65, -1.91, 17.2], [7.47, 0.98, 17.16], [9.56, -1.18, 17.16], [10.69, 0.43, 1.6], [9.36, 2.76, 1.55], [8.01, 5.09, 1.53], [6.64, 7.44, 1.55], [2.59, 0.38, 1.59], [1.27, 2.76, 1.59], [-0.08, 5.09, 1.54], [-1.46, 7.41, 1.54], [5.28, 0.39, 1.54], [3.95, 2.74, 1.56], [2.62, 5.11, 1.54], [1.24, 7.44, 1.51], [7.98, 0.42, 1.54], [6.64, 2.75, 1.53], [5.3, 5.11, 1.53], [3.94, 7.46, 1.54], [9.34, -0.38, 3.66], [8.0, 1.96, 3.67], [6.66, 4.3, 3.65], [5.29, 6.64, 3.67], [1.24, -0.4, 3.68], [-0.11, 1.97, 3.68], [-1.45, 4.31, 3.66], [-2.81, 6.63, 3.65], [3.96, -0.41, 3.66], [2.61, 1.95, 3.69], [1.26, 4.31, 3.66], [-0.1, 6.64, 3.65], [6.65, -0.39, 3.65], [5.31, 1.95, 3.66], [3.96, 4.3, 3.66], [2.6, 6.65, 3.65], [8.01, 0.38, 5.84], [6.66, 2.73, 5.83], [5.3, 5.06, 5.83], [3.94, 7.41, 5.83], [10.7, 0.38, 5.8], [9.36, 2.73, 5.83], [8.0, 5.06, 5.83], [6.65, 7.4, 5.82], [2.6, 0.37, 5.8], [1.25, 2.72, 5.82], [-0.1, 5.06, 5.83], [-1.46, 7.4, 5.83], [5.31, 0.38, 5.83], [3.97, 2.71, 5.83], [2.61, 5.06, 5.83], [1.25, 7.4, 5.83], [9.4, -0.39, 7.95], [8.04, 1.94, 7.96], [6.66, 4.27, 7.96], [5.28, 6.59, 7.95], [12.01, -0.41, 7.89], [10.71, 1.89, 7.94], [9.35, 4.29, 7.94], [7.98, 6.62, 7.94], [3.97, -0.43, 7.93], [2.62, 1.9, 7.92], [1.25, 4.25, 7.93], [-0.11, 6.61, 7.94], [6.68, -0.42, 7.95], [5.33, 1.92, 7.94], [3.96, 4.24, 7.94], [2.59, 6.59, 7.95], [8.07, 0.38, 10.08], [6.71, 2.72, 10.11], [5.27, 4.99, 10.1], [3.88, 7.42, 10.06], [9.46, 2.76, 10.08], [7.98, 5.1, 10.1], [6.52, 7.44, 10.06], [2.54, 0.26, 9.98], [1.29, 2.62, 10.01], [-0.04, 5.08, 10.07], [-1.45, 7.37, 10.07], [5.34, 0.29, 10.08], [3.99, 2.6, 10.09], [2.58, 4.97, 10.09], [1.23, 7.37, 10.06]], "top_of_the_easiest_route_A": [[9.99, 3.34, 18.35], [12.06, 1.21, 18.32], [2.09, 4.08, 18.36], [14.12, -0.96, 18.36], [4.12, 1.94, 18.35], [5.0, 4.84, 18.37], [0.02, 6.22, 18.4], [6.19, -0.24, 18.4], [7.04, 2.65, 18.37], [7.91, 5.51, 18.37], [8.33, -2.35, 18.4], [9.15, 0.51, 18.36], [11.24, -1.65, 18.35], [8.7, 2.21, 19.55], [10.82, 0.04, 19.5], [11.66, 2.86, 19.5], [12.87, -2.19, 19.55], [2.87, 0.72, 19.5], [3.78, 3.61, 19.55], [9.57, 5.0, 19.54], [4.91, -1.5, 19.53], [5.77, 1.47, 19.54], [6.65, 4.33, 19.54], [1.76, 5.74, 19.53], [7.88, -0.61, 19.53], [4.61, 6.52, 19.54], [1.18, 5.91, 21.86], [5.34, -1.08, 21.86], [3.97, 1.2, 21.75], [2.53, 3.52, 21.76], [3.86, 5.81, 21.76], [8.02, -1.2, 21.86], [6.76, 1.18, 21.76], [5.32, 3.51, 21.74], [6.6, 5.89, 21.74], [10.68, -1.15, 21.75], [9.41, 1.17, 21.76], [8.02, 3.59, 21.74], [9.32, 6.0, 21.76], [13.42, -1.06, 21.76], [12.06, 1.21, 21.77], [10.7, 3.58, 21.75], [7.52, 7.21, 12.29], [9.52, 5.07, 12.29], [5.02, -1.41, 12.27], [0.72, 2.93, 12.31], [1.64, 5.8, 12.32], [7.89, -0.71, 12.25], [2.92, 0.82, 12.32], [3.72, 3.65, 12.25], [4.59, 6.47, 12.26], [10.83, -0.09, 12.31], [5.79, 1.49, 12.31], [6.64, 4.33, 12.32], [8.67, 2.14, 12.24], [-1.64, 6.74, 13.48], [0.39, 4.59, 13.48], [1.26, 7.48, 13.48], [2.45, 2.46, 13.44], [3.32, 5.32, 13.47], [9.57, -1.21, 13.48], [4.57, 0.26, 13.43], [5.38, 3.17, 13.47], [6.26, 6.03, 13.46], [12.51, -0.47, 13.46], [7.45, 0.96, 13.49], [8.31, 3.83, 13.45], [10.36, 1.66, 13.43], [7.91, 5.54, 14.68], [9.96, 3.37, 14.67], [0.0, 6.26, 14.67], [12.05, 1.22, 14.64], [2.07, 4.1, 14.66], [2.91, 7.0, 14.67], [3.34, -0.94, 14.65], [4.14, 1.95, 14.67], [4.98, 4.84, 14.67], [11.24, -1.67, 14.68], [6.23, -0.23, 14.67], [7.06, 2.66, 14.68], [9.14, 0.49, 14.66], [9.57, 5.05, 15.92], [11.64, 2.9, 15.9], [1.66, 5.78, 15.93], [2.9, 0.74, 15.9], [3.73, 3.63, 15.91], [4.58, 6.51, 15.92], [4.99, -1.43, 15.93], [5.8, 1.46, 15.92], [6.65, 4.34, 15.91], [12.9, -2.15, 15.91], [7.89, -0.71, 15.93], [8.72, 2.16, 15.9], [10.81, 0.01, 15.9], [8.32, 3.84, 17.15], [10.39, 1.68, 17.15], [0.41, 4.57, 17.17], [12.49, -0.47, 17.15], [2.48, 2.42, 17.15], [3.33, 5.31, 17.16], [9.15, 6.72, 17.16], [4.56, 0.25, 17.16], [5.38, 3.14, 17.15], [6.25, 6.02, 17.16], [6.65, -1.91, 17.19], [7.47, 0.97, 17.16], [9.56, -1.19, 17.16], [10.68, 0.44, 1.59], [9.36, 2.78, 1.55], [8.01, 5.1, 1.53], [6.64, 7.45, 1.55], [2.59, 0.4, 1.59], [1.27, 2.77, 1.59], [-0.08, 5.1, 1.54], [-1.46, 7.42, 1.53], [5.28, 0.4, 1.55], [3.96, 2.75, 1.56], [2.61, 5.12, 1.53], [1.24, 7.45, 1.5], [7.98, 0.43, 1.54], [6.64, 2.76, 1.52], [5.3, 5.12, 1.52], [3.94, 7.48, 1.53], [9.34, -0.36, 3.65], [8.0, 1.99, 3.66], [6.65, 4.32, 3.65], [5.29, 6.66, 3.65], [1.23, -0.37, 3.68], [-0.12, 1.99, 3.69], [-1.46, 4.33, 3.65], [-2.82, 6.66, 3.65], [3.95, -0.38, 3.66], [2.61, 1.97, 3.69], [1.25, 4.34, 3.66], [-0.11, 6.66, 3.66], [6.64, -0.37, 3.64], [5.31, 1.97, 3.66], [3.95, 4.32, 3.65], [2.6, 6.66, 3.65], [8.0, 0.42, 5.82], [6.67, 2.76, 5.83], [5.3, 5.09, 5.82], [3.94, 7.44, 5.81], [10.69, 0.42, 5.8], [9.34, 2.77, 5.83], [8.0, 5.1, 5.82], [6.63, 7.43, 5.82], [2.6, 0.4, 5.81], [1.26, 2.76, 5.8], [-0.11, 5.1, 5.83], [-1.47, 7.44, 5.82], [5.3, 0.41, 5.82], [3.97, 2.74, 5.83], [2.61, 5.09, 5.82], [1.24, 7.42, 5.78], [9.32, -0.35, 7.9], [8.02, 1.94, 8.0], [6.66, 4.34, 7.95], [5.27, 6.64, 7.92], [12.02, -0.39, 7.88], [10.72, 2.0, 7.91], [9.35, 4.34, 7.93], [7.97, 6.68, 7.92], [3.97, -0.35, 7.96], [2.63, 1.94, 7.91], [1.26, 4.31, 7.92], [-0.13, 6.66, 7.95], [6.65, -0.4, 7.86], [5.37, 1.94, 7.93], [3.97, 4.27, 7.93], [2.6, 6.64, 7.94], [6.75, 2.91, 10.11], [5.27, 5.07, 10.08], [3.82, 7.58, 10.11], [10.63, 0.49, 9.99], [9.48, 2.88, 10.09], [8.0, 5.21, 10.09], [6.49, 7.45, 10.08], [2.44, 0.34, 10.01], [1.36, 2.74, 10.0], [-0.05, 5.11, 10.07], [-1.48, 7.48, 10.09], [6.64, 0.44, 10.28], [4.09, 2.44, 10.12], [2.62, 5.04, 10.07], [1.23, 7.29, 10.03]]}, "run_times": ["search for forms and paths on the learned potential PET-MAD, 3 runs (97 to 188 atoms): 35 to 4,106 s each on 16 vCPUs (AMD EPYC).", "r²SCAN relaxations of forms, paths and saddles in the DFT code, 21 runs (186 to 188 atoms): 308 to 11,361 s each on 16 vCPUs (AMD EPYC, AMD EPYC 9755, AMD EPYC 9R45, Intel Xeon, Intel Xeon 6975P-C).", "search for forms and paths on the learned potential PET-MAD, 25 runs (95 to 188 atoms): 2 to 3,524 s each on 8 vCPUs (AMD EPYC, Intel Xeon).", "r²SCAN single point, with a search for lower electronic states, in the DFT code, 22 runs (186 to 188 atoms): 74 to 122 s each on one H100.", "PBEsol stresses of the perfect crystal, for its lattice, in the DFT code (2 atoms): 13 s on 16 vCPUs (AMD EPYC).", "PBEsol single point, with a search for lower electronic states, in the DFT code, 4 runs (186 to 188 atoms): 43 to 47 s each on one H100.", "RPBE stresses of the perfect crystal, for its lattice, in the DFT code (2 atoms): 13 s on 16 vCPUs (AMD EPYC).", "RPBE single point, with a search for lower electronic states, in the DFT code, 4 runs (186 to 188 atoms): 47 to 64 s each on one H100.", "r²SCAN single point, with a search for lower electronic states, in the DFT code (187 atoms): 119 s on one H200.", "PBEsol single point, with a search for lower electronic states, in the DFT code (187 atoms): 71 s on one H200.", "RPBE single point, with a search for lower electronic states, in the DFT code (187 atoms): 74 s on one H200.", "r²SCAN relaxations of forms, paths and saddles in the DFT code, 23 runs (95 to 97 atoms): 201 to 7,028 s each on 8 vCPUs (AMD EPYC, AMD EPYC 9755, Intel Xeon).", "r²SCAN single point, with a search for lower electronic states, in the DFT code, 6 runs (95 to 97 atoms): 584 to 908 s each on 8 vCPUs (AMD EPYC, Intel Xeon).", "PBEsol single point, with a search for lower electronic states, in the DFT code, 4 runs (95 to 97 atoms): 355 to 744 s each on 8 vCPUs (AMD EPYC, Intel Xeon).", "RPBE single point, with a search for lower electronic states, in the DFT code, 4 runs (95 to 97 atoms): 338 to 763 s each on 8 vCPUs (AMD EPYC, Intel Xeon)."]}